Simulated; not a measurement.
{"reaction": "GaCl3(SMe2) → GaCl3 + Me2S", "what": "Loss of SMe2 from trichloro(dimethyl sulfide)gallium as a neutral molecule, in the gas", "ligands": {"SMe2": "dimethyl sulfide"}, "about": "Each species is calculated as one uncharged molecule in vacuum, in its lowest form found, whatever its form in a real solid, liquid or vapour. Molecules are chosen to fill series, and some have never been made.", "series": ["Loss of SMe2 from MCl3(SMe2) as a neutral molecule, in the gas", "Loss of L from GaCl3L as a neutral molecule, in the gas", "Loss of SMe2 from Ga(SMe2)Z3 as a neutral molecule, in the gas"], "method": {"program": "The DFT code, in Gaussian basis sets, with all electrons and scalar relativity (X2C).", "structures": "Shapes, conformers and spins were searched with the learned potential OrbMol-v2. The lowest few of each spin were then relaxed in PBE0-D3(BJ), which also gave the harmonic vibrations. That used x2c-TZVPPall on C and H, and the energies' basis on other atoms.", "energies": "Single points on those structures, each with a search for lower electronic states, in x2c-TZVPPall (quadruple zeta from K on) with added diffuse functions, and with no counterpoise correction. Open shells are unrestricted, and so is a singlet where that lowers it. Each species has the spin that is lowest in ωB97M-V, which is the main method. ωB97M(2) is a double hybrid.", "CCSD(T)": "On restricted Hartree–Fock orbitals, in x2c-TZVPPall, plus MP2's change on going to x2c-QZVPPall with added diffuse functions. Hf to Hg instead have cc-pwCVTZ-PP and cc-pwCVQZ-PP, with core potentials. The valence is correlated, with any shells just under it, and the rest is frozen. It isn't extrapolated to a complete basis.", "thermal_terms": "An ideal gas at 1 bar, of rigid rotors with PBE0-D3(BJ)'s unscaled harmonic vibrations. The entropy of modes under about 100 cm⁻¹ is damped by Grimme's formula. Only one conformer counts, so entropies and free energies of floppy molecules are rough. All the methods share these terms, and the spin–orbit shift.", "charges_and_bond_orders": "Intrinsic charges and spin populations come from the DFT code's own form of intrinsic atomic orbitals, and bond orders are Wiberg–Mayer indices in similar orbitals.", "spin_orbit_coupling": "Only degenerate radicals' first-order lowering is counted, from their PBE0 orbitals, or for a free atom from the DFT code's built-in PBE atom."}, "check_against_measurements": "On 25 measured binding enthalpies of neutral ligands (mostly CO on transition metals, and amines and ethers on group 13), ωB97M-V is off by a mean of 13 kJ/mol (12%), and misses the marks that were set beforehand. Its changes between like molecules are 52% off, and 23 of the 27 clear ones have the right sign. The other methods' mean errors are PBE0-D3(BJ) 14% (a miss), r²SCAN-D4 17% (a miss), ωB97M(2) 27% (a miss), CCSD(T) 9.9% on 18. CCSD(T)'s leaves out 2 cases with a free Cu atom or opposed spins, withheld by a rule made after this check showed that such values can be far off.", "check_of_the_search": "Of 139 random reactions that were searched again, with 2.5 times the effort and other random starts, 0 of 263 species and 2 of 32 saddles came out over 4 kJ/mol lower. The largest fall in a barrier was 41 kJ/mol (13%). The reaction enthalpies moved by a mean of 0.1 kJ/mol (0.04%). That leaves out 1 whose repeat hadn't ended.", "products_less_reactants": {"enthalpy_at_298_K_kJ_per_mol": {"ωB97M-V": 110.0, "PBE0-D3(BJ)": 115.4, "r²SCAN-D4": 115.6, "ωB97M(2)": 111.7, "CCSD(T)": 110.0}, "agreement": "The 5 values agree on its sign. They span 6 kJ/mol, or 5% of ωB97M-V's.", "its_parts_kJ_per_mol": {"ωB97M-V electronic energy": 116.5, "spin–orbit shift": 0.0, "PBE0-D3(BJ) zero-point energy": -5.7, "heating to 298 K": -0.9}, "PBE0-D3(BJ)_entropy_at_298_K_J_per_mol_K": 155, "ωB97M-V_Gibbs_energy_at_1_bar_kJ_per_mol": {"298 K": 64, "500 K": 31, "700 K": -1}, "D3(BJ)_dispersion's_part_of_PBE0's_value_kJ_per_mol": 19.6}, "the_broken_bond_in_PBE0-D3(BJ)": {"ligand": "SMe2", "distances_Å": {"Ga–S": 2.408}, "bond_order": 0.54, "relaxed_force_constant_N_per_m": 90, "ligand's_intrinsic_charge_e": 0.39, "ligand's_Bader_charge_e": 0.21, "electronic_energy_to_part_the_unrelaxed_fragments_kJ_per_mol": 155, "their_relaxation_afterwards_kJ_per_mol": {"the rest": -31, "the ligand": -2}}, "ceilings_on_the_rate": {"method": "A rough ceiling, as no path was searched: the equilibrium constant, times the rate at which the two products would rejoin if every collision of hard spheres 5 Å across did so, and at most kT/h. A barrier to rejoining, a change of spin or the need to line up makes the real rate lower, perhaps by powers of ten. It's the forward rate alone, in the high-pressure limit, so a small molecule at a reactor's pressure can be far slower, and a surface far faster. The rates aren't checked against measurements, and an error of 10 kJ/mol changes one 8-fold at 300 °C. The methods share their entropies, whose error can be tenfold too, and isn't in the spread.", "200 °C": {"log10_of_the_rate_per_s": {"ωB97M-V": 5.9, "PBE0-D3(BJ)": 5.3, "r²SCAN-D4": 5.2, "ωB97M(2)": 5.7, "CCSD(T)": 5.9}, "spread_across_methods_in_powers_of_ten": 0.6, "in_ωB97M-V": {"set_by": "the products' parting", "ΔH_kJ_per_mol": 107, "log10_of_the_prefactor_of_exp(−ΔH/RT)_per_s": 17.7}}, "300 °C": {"log10_of_the_rate_per_s": {"ωB97M-V": 8.0, "PBE0-D3(BJ)": 7.5, "r²SCAN-D4": 7.5, "ωB97M(2)": 7.8, "CCSD(T)": 8.0}, "spread_across_methods_in_powers_of_ten": 0.5, "in_ωB97M-V": {"set_by": "the products' parting", "ΔH_kJ_per_mol": 106, "log10_of_the_prefactor_of_exp(−ΔH/RT)_per_s": 17.6}}, "400 °C": {"log10_of_the_rate_per_s": {"ωB97M-V": 9.4, "PBE0-D3(BJ)": 9.0, "r²SCAN-D4": 9.0, "ωB97M(2)": 9.3, "CCSD(T)": 9.4}, "spread_across_methods_in_powers_of_ten": 0.4, "in_ωB97M-V": {"set_by": "the products' parting", "ΔH_kJ_per_mol": 104, "log10_of_the_prefactor_of_exp(−ΔH/RT)_per_s": 17.5}}}, "species": [{"species": "GaCl3(SMe2)", "name": "trichloro(dimethyl sulfide)gallium", "formula": "C2H6Cl3GaS", "spin": "singlet", "starts_relaxed": {"by the learned potential": 32, "by DFT, until clearly higher": 1}, "in_PBE0-D3(BJ)": {"bonds_to_the_centre": [{"ligand": "Cl", "count": 1, "distances_Å": {"Ga–Cl": 2.161}, "bond_order": 0.85, "relaxed_force_constant_N_per_m": 206, "ligand's_intrinsic_charge_e": -0.36}, {"ligand": "Cl", "count": 2, "distances_Å": {"Ga–Cl": 2.145}, "bond_order": 0.89, "relaxed_force_constant_N_per_m": 223, "ligand's_intrinsic_charge_e": -0.35}, {"ligand": "SMe2", "count": 1, "distances_Å": {"Ga–S": 2.408}, "bond_order": 0.54, "relaxed_force_constant_N_per_m": 90, "ligand's_intrinsic_charge_e": 0.39}], "angles_degrees": {"Cl–Ga–Cl": [115, 119], "Cl–Ga–S": [101, 102]}, "centre's_charge_e": {"intrinsic": 0.67, "Bader": 1.6}, "dipole_moment_D": 6.35, "highest_filled_level_eV": -8.48, "orbital_gap_eV": 7.48, "zero_point_energy_kJ_per_mol": 214.6, "entropy_at_298_K_J_per_mol_K": 453, "strongest_harmonic_infrared_bands_[cm⁻¹,km/mol]": [[141, 20], [282, 27], [411, 76], [427, 78], [1463, 20]], "atoms_Å": "Ga 0.000 0.000 0.000; Cl 0.847 1.833 -0.770; Cl -1.984 -0.434 -0.689; Cl 0.496 -0.442 2.040; C 1.078 -1.104 -2.859; S 1.286 -1.668 -1.166; C 2.951 -1.105 -0.798; H 1.291 -0.038 -2.924; H 0.038 -1.290 -3.124; H 1.736 -1.680 -3.508; H 3.660 -1.680 -1.392; H 3.116 -1.292 0.262; H 3.037 -0.039 -1.003"}}, {"species": "GaCl3", "name": "gallium trichloride", "formula": "Cl3Ga", "spin": "singlet", "starts_relaxed": {"by the learned potential": 16, "by DFT, until clearly higher": 3}, "in_PBE0-D3(BJ)": {"bonds_to_the_centre": [{"ligand": "Cl", "count": 3, "distances_Å": {"Ga–Cl": 2.102}, "bond_order": 1.0, "relaxed_force_constant_N_per_m": 270, "ligand's_intrinsic_charge_e": -0.28}], "angles_degrees": {"Cl–Ga–Cl": [120]}, "centre's_charge_e": {"intrinsic": 0.84, "Bader": 1.62}, "dipole_moment_D": 0.01, "highest_filled_level_eV": -9.49, "orbital_gap_eV": 7.36, "zero_point_energy_kJ_per_mol": 10.2, "entropy_at_298_K_J_per_mol_K": 325, "strongest_harmonic_infrared_bands_[cm⁻¹,km/mol]": [[124, 14], [140, 11], [467, 178]], "atoms_Å": "Ga 0.000 0.000 0.000; Cl 0.460 -2.047 0.132; Cl -1.877 0.615 -0.720; Cl 1.421 1.433 0.589"}}, {"species": "Me2S", "name": "dimethyl sulfide", "formula": "C2H6S", "smiles": "CSC", "spin": "singlet"}], "run_times": ["search over shapes, conformers and spins, with the learned potential OrbMol-v2, 3 runs (4 to 13 atoms): 14 to 46 s each on 4 vCPUs (AMD EPYC).", "PBE0-D3(BJ) relaxations and vibrations, in the DFT code (13 atoms): 203 s on 8 vCPUs (Intel Xeon).", "single points in four functionals, with PBE0's charges and bond orders, in the DFT code (13 atoms): 82 s on 8 vCPUs (AMD EPYC).", "PBE0-D3(BJ) relaxations and vibrations, in the DFT code, 2 runs (4 to 9 atoms): 12 to 84 s each on 4 vCPUs (AMD EPYC).", "single points in four functionals, with PBE0's charges and bond orders, in the DFT code, 2 runs (4 to 9 atoms): 20 to 29 s each on 4 vCPUs (AMD EPYC).", "CCSD(T) in a triple-zeta basis, and MP2 in a quadruple-zeta one, in the DFT code (13 atoms): 159 s on 16 vCPUs (AMD EPYC).", "CCSD(T) in a triple-zeta basis, and MP2 in a quadruple-zeta one, in the DFT code, 2 runs (4 to 9 atoms): 9 to 10 s each on 8 vCPUs (AMD EPYC).", "PBE0-D3(BJ) single points of the two unrelaxed fragments, in the DFT code (4 atoms): 7 s on 4 vCPUs (AMD EPYC)."]}